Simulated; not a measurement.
{"subject": "A step of wet etching: the Si–H bond of Si(CH₃)₃–H, attacked in water by water, with 3 further water molecules", "context": "The cluster is a free molecule that stands for one site of hydrogen-rich SiC or SiCO, with no lattice to hold it. The etchant is met in rinses and every aqueous bath. Clusters and etchants are crossed systematically, so this needn't be a workable etch, and one step's rate isn't a film's etch rate.", "cluster_smiles": "C[Si:1](C)(C)[H:2]", "etchant_smiles": "[OH2:3]", "numbered_atoms": "1 is the centre, 2 leaves it, and 3 or an atom like it attacks. Protons on N, O, S and halogens are free to move, so the names are of the starting forms.", "total_charge": 0, "method": {"search": "A learned potential (OrbMol-v2), with a correction for the solvent that we fitted to DFT, searched at random for the complexes, intermediates and saddles, with protons passing directly or by way of the other molecules. It kept only paths on which the named etchant breaks the named bond, though a water may bind the centre too, and which leave the cluster's other bonds whole. So an attack by another of the molecules, on another bond or on a capping group may be faster. Most of that search ran on a quicker network that we taught to copy the potential, which then refined the lowest. All structures are closed shells, so no path by way of radicals, or of the solid's own electrons and holes, was searched.", "structures_and_vibrations": "B3LYP-D4 in PySCF, in a C-PCM continuum of water with SMD's radii (but at least 2 Å for metals), then converged the lowest candidates, followed each saddle downhill to both its ends by relaxations in short steps, and gave the vibrations, by differences of its forces. Its basis is def2-SVP on H to F, and def2-TZVP on heavier atoms without the main groups' f functions, with diffuse functions on N, chalcogens and halogens. Every structure, vibration and energy here is from DFT or beyond. ", "energies": "Final energies are single points by PySCF, in the def2-TZVPD basis with density fitting, in SMD's continuum of water at 25 °C, with SMD18's radii for Br and I and at least 2 Å for each metal. Elements past Kr have def2's scalar-relativistic core potentials, and there is no other relativity, no spin–orbit coupling and no counterpoise correction. The second continuum is C-PCM, with 1.2 times the van der Waals radii (1.32 Å for H, and at least 2.4 Å for metals) and no surface tensions. The values in a vacuum are on the same structures. There most ions with two or more negative charges don't bind their last electrons, which only the basis holds in. CCSD(T) is a composite estimate of its basis limit in a vacuum, with ωB97M-V's solvation energy added: Hartree–Fock in quadruple zeta, MP2's correlation extrapolated from triple and quadruple zeta (both by PySCF), and Psi4's DLPNO-CCSD(T) less its local MP2 in triple zeta, with its normal cut-offs, but for a tight one on pairs and looser ones on triples. The bases are jun-cc-pV(n+d)Z for H, B to F and Al to Cl, cc-pwCVnZ for the d block, and aug-cc-pwCVnZ less its highest diffuse shell for the heavier p block, with core potentials from Cu on. The d block's outer cores and the heavier p block's d shells are correlated, and other cores are frozen. On 14 small reactions of ours, the local approximation was 0.014 eV (0.6% of their mean size) from canonical CCSD(T) on average, and at most 0.04 eV (3%), and bound every complex a little too weakly.", "charges_and_bond_orders": "Charges, Wiberg's bond orders (both in intrinsic atomic orbitals) and frontier levels are ωB97M-V's in SMD. Atoms are numbered by their lines in that point's own structure, and angles are in degrees.", "free_energies": "A free energy adds to each method's energy the zero-point and thermal terms of a rigid rotor and harmonic oscillator, with Grimme's free-rotor entropy for soft modes, at 1 mol/L. Each state is the lowest arrangement that was found for it, with no symmetry number or entropy of conformers, so values are for one bond. Changes of conformer and of hydrogen bonds, the moves of protons away from an intermediate's centre or within the reactants' and products' complexes, and a metal's uptake of water are all taken to be fast.", "barriers_and_rates": "The barrier is the largest rise in free energy along the path, from the separate reactants, their complex, or any intermediate that is reached before that rise's top. B3LYP-D4, with estimated thermal terms, judges which minima off the path are so reached. But where such a minimum seemed deep enough to raise the barrier, and its way in lay within about 30 kJ/mol of that top, ωB97M-V at 25 °C settles it for all methods. Every method's barrier is along the path that is lowest by ωB97M-V, which needn't be its own lowest. Rates are Eyring's, with no tunnelling or recrossing. The continuum is that of pure water at 25 °C at every temperature, which is a rough stand-in for a hot or concentrated bath, and its own entropy is counted in the energy. Bringing molecules together costs a gas's entropy here, so a barrier from the separate reactants probably grows too fast with temperature, by roughly 15 kJ/mol in 100 K, and these rates give no reliable activation energy."}, "known_errors": "These calculations missed their check against measurements, in every method. On 31 measured rates of molecules in water, ωB97M-V's barriers are 13 kJ/mol (17%) off on average, which is over a hundredfold in rate. It orders 49 of 53 clearly different pairs of molecules' rates rightly, but its differences are about as far off as the measured ones are large. Against 19 etch rates of Si, Ge and their compounds, each taken as one site's barrier, it's 27 kJ/mol (30%) off, and orders only 16 of 21 clear pairs rightly, so it doesn't predict selectivities. Its 22 activation energies are 30 kJ/mol (51%) too low on average. No molecule tested an oxidation, fluoride's attack on Si, or any bond of Si or Ge but Si–O, and nothing tested HfO₂, ZrO₂, a low-k film or any III–V compound but AlN. For Si–Si and Si–H bonds, ωB97M-V's barriers are 4 kJ/mol (5%) off on average against five etch rates of silicon, in baths with no oxidant. In our own tests, three new searches in place of the one, with an earlier and less thorough way of following them up, moved 102 barriers by 4 kJ/mol (6%) on average, 13 of them by over 10, and by at most 26. Converging and vibrating the structures again in a triple-zeta basis on every atom moved 21 smaller cases' barriers by 1.2 kJ/mol (1.4%) on average, and by at most 4. The forces leave out the grid's response. Adding it, on a finer grid, moved 34 structures' free energies by 0.3 kJ/mol on average (0.4% of a typical barrier), and by at most 3.", "separate_reactants": {"about": "The zero of every level is the cluster alone at 1 mol/L, and the etchant together with its waters at 13.8 mol/L, which is pure water's 55.3 shared among such clusters, each in the continuum.", "cluster": {"centre": "Si2", "centre's_charge": 1.24, "centre's_neighbours": [{"atoms": "Si2–H8", "group": "H, which leaves", "length_ang": 1.496, "bond_order": 0.91, "charge": -0.2}, {"atoms": "Si2–C1", "group": "CH₃", "length_ang": 1.874, "bond_order": 0.87, "charge": -0.89, "angle_from_the_leaving_atom": 108}, {"atoms": "Si2–C3", "group": "CH₃", "length_ang": 1.875, "bond_order": 0.87, "charge": -0.89, "angle_from_the_leaving_atom": 108}, {"atoms": "Si2–C4", "group": "CH₃", "length_ang": 1.875, "bond_order": 0.87, "charge": -0.89, "angle_from_the_leaving_atom": 108}], "highest_filled_eV": -10.604, "lowest_empty_eV": 1.305}, "etchant_with_its_waters": {"molecules": "4 H₂O", "highest_filled_eV": -11.552}}, "mechanism": "direct: no adduct of the new group was found to lie on the path", "lowest_path_found": [{"point": "the reactants' complex", "molecules": "SiC₃H₁₀ + 4 H₂O", "free_energy_at_25_C_kJ_per_mol": {"ωB97M-V": 20.4, "PBE0-D3(BJ)": 19.4, "r²SCAN-D4": 19.3, "LC-ωPBE-D3(BJ)": 20.0, "CCSD(T)": 22.6, "ωB97M-V in C-PCM": 29.0}, "energy_without_thermal_terms_by_ωB97M-V_kJ_per_mol": -18.2, "centre": "Si2", "centre's_charge": 1.23, "centre's_neighbours": [{"atoms": "Si2–H5", "group": "H, which leaves", "length_ang": 1.497, "bond_order": 0.91, "charge": -0.19}, {"atoms": "Si2–C1", "group": "CH₃", "length_ang": 1.874, "bond_order": 0.87, "charge": -0.89, "angle_from_the_leaving_atom": 108}, {"atoms": "Si2–C3", "group": "CH₃", "length_ang": 1.875, "bond_order": 0.87, "charge": -0.89, "angle_from_the_leaving_atom": 109}, {"atoms": "Si2–C4", "group": "CH₃", "length_ang": 1.874, "bond_order": 0.86, "charge": -0.89, "angle_from_the_leaving_atom": 108}]}, {"point": "saddle 1", "what": "Between the two ends of its descents, Si2–O9 forms and Si2–H5 breaks.", "unstable_mode_per_cm": "286i", "that_mode_mostly_changes": ["Si2–H5"], "free_energy_at_25_C_kJ_per_mol": {"ωB97M-V": 155.6, "PBE0-D3(BJ)": 157.1, "r²SCAN-D4": 153.8, "LC-ωPBE-D3(BJ)": 157.8, "CCSD(T)": 171.9, "ωB97M-V in C-PCM": 168.7}, "energy_without_thermal_terms_by_ωB97M-V_kJ_per_mol": 137.8, "centre": "Si2", "centre's_charge": 1.5, "centre's_neighbours": [{"atoms": "Si2–H5", "group": "H, which leaves", "length_ang": 2.701, "bond_order": 0.14, "charge": -0.66}, {"atoms": "Si2–C1", "group": "CH₃", "length_ang": 1.865, "bond_order": 0.88, "charge": -0.88, "angle_from_the_leaving_atom": 78}, {"atoms": "Si2–C3", "group": "CH₃", "length_ang": 1.86, "bond_order": 0.87, "charge": -0.89, "angle_from_the_leaving_atom": 83}, {"atoms": "Si2–C4", "group": "CH₃", "length_ang": 1.862, "bond_order": 0.86, "charge": -0.9, "angle_from_the_leaving_atom": 84}, {"atoms": "Si2–O9", "group": "OH₂", "length_ang": 1.815, "bond_order": 0.5, "charge": -0.71, "hydrogen_bonds_accepted": 0, "angle_from_the_leaving_atom": 175}]}, {"point": "intermediate 1", "what": "an intermediate with the bond broken and a new group on the centre", "molecules": "SiC₃H₁₁O⁺ + H⁻ + 3 H₂O", "free_energy_at_25_C_kJ_per_mol": {"ωB97M-V": 147.1, "PBE0-D3(BJ)": 145.6, "r²SCAN-D4": 141.2, "LC-ωPBE-D3(BJ)": 145.8, "CCSD(T)": 167.7, "ωB97M-V in C-PCM": 159.2}, "energy_without_thermal_terms_by_ωB97M-V_kJ_per_mol": 128.8, "centre": "Si2", "centre's_charge": 1.58, "centre's_neighbours": [{"atoms": "Si2–H5", "group": "H, which leaves", "length_ang": 4.351, "bond_order": 0, "charge": -0.79}, {"atoms": "Si2–C1", "group": "CH₃", "length_ang": 1.851, "bond_order": 0.88, "charge": -0.91, "angle_from_the_leaving_atom": 63}, {"atoms": "Si2–C3", "group": "CH₃", "length_ang": 1.851, "bond_order": 0.87, "charge": -0.91, "angle_from_the_leaving_atom": 67}, {"atoms": "Si2–C4", "group": "CH₃", "length_ang": 1.854, "bond_order": 0.86, "charge": -0.91, "angle_from_the_leaving_atom": 175}, {"atoms": "Si2–O6", "group": "OH₂", "length_ang": 1.757, "bond_order": 0.57, "charge": -0.71, "hydrogen_bonds_accepted": 1, "angle_from_the_leaving_atom": 78}]}, {"point": "saddle 2", "what": "Between the two ends of its descents, H19 moves from O6 to H5.", "unstable_mode_per_cm": "1274i", "that_mode_mostly_changes": ["H5–H19", "O6–H19"], "free_energy_at_25_C_kJ_per_mol": {"ωB97M-V": 164.2, "PBE0-D3(BJ)": 160.5, "r²SCAN-D4": 150.5, "LC-ωPBE-D3(BJ)": 163.2, "CCSD(T)": 186.5, "ωB97M-V in C-PCM": 181.9}, "energy_without_thermal_terms_by_ωB97M-V_kJ_per_mol": 153.8, "centre": "Si2", "centre's_charge": 1.58, "centre's_neighbours": [{"atoms": "Si2–H5", "group": "H, which leaves", "length_ang": 3.712, "bond_order": 0, "charge": -0.56}, {"atoms": "Si2–C1", "group": "CH₃", "length_ang": 1.849, "bond_order": 0.88, "charge": -0.91, "angle_from_the_leaving_atom": 76}, {"atoms": "Si2–C3", "group": "CH₃", "length_ang": 1.849, "bond_order": 0.88, "charge": -0.91, "angle_from_the_leaving_atom": 79}, {"atoms": "Si2–C4", "group": "CH₃", "length_ang": 1.852, "bond_order": 0.86, "charge": -0.91, "angle_from_the_leaving_atom": 74}, {"atoms": "Si2–O7", "group": "OH₂", "length_ang": 1.774, "bond_order": 0.55, "charge": -0.7, "hydrogen_bonds_accepted": 0, "angle_from_the_leaving_atom": 177}], "other_changing_bonds": [{"atoms": "H5–H19", "length_ang": 1.085, "bond_order": 0.5}, {"atoms": "O6–H19", "length_ang": 1.182, "bond_order": 0.44}]}, {"point": "the products' complex", "molecules": "SiC₃H₁₀O + H₂ + 3 H₂O", "free_energy_at_25_C_kJ_per_mol": {"ωB97M-V": -60.0, "PBE0-D3(BJ)": -53.7, "r²SCAN-D4": -63.7, "LC-ωPBE-D3(BJ)": -57.2, "CCSD(T)": -57.6, "ωB97M-V in C-PCM": -60.9}, "energy_without_thermal_terms_by_ωB97M-V_kJ_per_mol": -77.8, "centre": "Si2", "centre's_charge": 1.59, "centre's_neighbours": [{"atoms": "Si2–H5", "group": "H₂, which leaves", "length_ang": 4.673, "bond_order": 0, "charge": 0.01}, {"atoms": "Si2–C1", "group": "CH₃", "length_ang": 1.863, "bond_order": 0.84, "charge": -0.9}, {"atoms": "Si2–C3", "group": "CH₃", "length_ang": 1.867, "bond_order": 0.83, "charge": -0.91}, {"atoms": "Si2–C4", "group": "CH₃", "length_ang": 1.868, "bond_order": 0.82, "charge": -0.92}, {"atoms": "Si2–O9", "group": "OH", "length_ang": 1.683, "bond_order": 0.72, "charge": -0.9, "hydrogen_bonds_accepted": 1}], "imaginary_modes_counted_as_real_per_cm": ["39i"]}], "barrier": {"at_25_C_kJ_per_mol": {"ωB97M-V": 164.2, "PBE0-D3(BJ)": 160.5, "r²SCAN-D4": 153.8, "LC-ωPBE-D3(BJ)": 163.2, "CCSD(T)": 186.5, "ωB97M-V in C-PCM": 181.9}, "range_over_the_methods_kJ_per_mol": 32.7, "that_range_as_percent_of_ωB97M-V's_barrier": 20, "by_ωB97M-V_it_runs": "from the separate reactants to saddle 2", "its_parts_by_ωB97M-V_kJ_per_mol": {"energy_in_a_vacuum": 371.1, "the_continuum": -217.3, "zero_point_energy": -24.0, "thermal_enthalpy": 4.8, "minus_T_times_entropy": 29.5}, "the_same_rise_by_the_structures'_B3LYP-D4_kJ_per_mol": 168.1}, "rates": [{"celsius": 25, "barrier_by_ωB97M-V_kJ_per_mol": 164.2, "log10_of_the_rate_per_second_in_pure_water": {"ωB97M-V": -16.0, "PBE0-D3(BJ)": -15.3, "r²SCAN-D4": -14.1, "LC-ωPBE-D3(BJ)": -15.8, "CCSD(T)": -19.9, "ωB97M-V in C-PCM": -19.1}}, {"celsius": 80, "barrier_by_ωB97M-V_kJ_per_mol": 170.8, "log10_of_the_rate_per_second_in_pure_water": {"ωB97M-V": -12.4, "PBE0-D3(BJ)": -11.9, "r²SCAN-D4": -10.8, "LC-ωPBE-D3(BJ)": -12.2, "CCSD(T)": -15.7, "ωB97M-V in C-PCM": -15.0}}, {"celsius": 160, "barrier_by_ωB97M-V_kJ_per_mol": 180.5, "log10_of_the_rate_per_second_in_pure_water": {"ωB97M-V": -8.8, "PBE0-D3(BJ)": -8.4, "r²SCAN-D4": -7.5, "LC-ωPBE-D3(BJ)": -8.7, "CCSD(T)": -11.5, "ωB97M-V in C-PCM": -10.9}}], "net_reaction": {"about": "That bond's reaction with the neutral reagent, between separate molecules in the continuum with no explicit water, each at 1 mol/L but for water, which is pure. Against eight measured equilibria, ωB97M-V's net reactions are 28 kJ/mol (109%) too favourable for the four in which HF replaces a borate's OH, and 6 (47%) off on average for the rest.", "smiles": "C[SiH](C)C + O >> C[Si](C)(C)O + [H][H]", "free_energy_at_25_C_kJ_per_mol": {"ωB97M-V": -78.4, "PBE0-D3(BJ)": -70.2, "r²SCAN-D4": -82.6, "LC-ωPBE-D3(BJ)": -74.2, "CCSD(T)": -76.2, "ωB97M-V in C-PCM": -85.0}, "energy_without_thermal_terms_by_ωB97M-V_kJ_per_mol": -64.7}, "other_saddles_or_held_points": {"about": "These are the structures' own B3LYP-D4 energies, with no thermal terms, above the reactants' complex. None is on the paths above.", "list": [{"between": ["the reactants' complex", "the products' complex"], "is_a_saddle": true, "energy_kJ_per_mol": 158.2, "changing_bonds_ang": ["Si–H 2.06", "Si–O 1.92", "H–H 0.91", "O–H 1.02", "O–H 1.55", "O–H 1.43", "O–H 1.03"]}, {"between": ["the products' complex", "an intermediate with the bond broken and a new group on the centre"], "is_a_saddle": true, "energy_kJ_per_mol": 168.7, "changing_bonds_ang": ["H–H 1.41", "O–H 1.04", "O–H 1.53", "O–H 1.03"]}, {"between": ["the reactants' complex", "an adduct"], "is_a_saddle": true, "energy_kJ_per_mol": 170.2, "changing_bonds_ang": ["O–H 1.14", "O–H 1.29", "O–H 1.03", "O–H 1.53"]}]}, "starts_in_the_search": 8738, "series": ["Si–H, with H or CH₃ on the centre, in which what changes is the number of CH₃ groups on the centre", "Si(CH₃)₃–H with each etchant"], "structures_ang": {"the separate cluster": ["C -0.802 -1.274 -0.955", "Si 0.123 0.254 -0.388", "C -0.971 1.323 0.696", "C 1.690 -0.223 0.523", "H -1.103 -1.887 -0.088", "H -1.715 -1.003 -1.512", "H -0.175 -1.900 -1.612", "H 0.505 1.048 -1.597", "H -1.276 0.770 1.601", "H -1.886 1.628 0.161", "H -0.444 2.236 1.018", "H 2.350 -0.835 -0.114", "H 2.254 0.670 0.840", "H 1.449 -0.810 1.425"], "the reactants' complex": ["C -1.725 1.768 -0.598", "Si -2.164 0.094 0.123", "C -2.326 -1.180 -1.242", "C -0.879 -0.451 1.374", "H -3.483 0.213 0.821", "O 1.810 1.884 0.253", "O 2.853 -0.061 1.902", "O 2.417 -1.947 -0.054", "O 1.585 0.027 -1.772", "H -0.791 1.702 -1.178", "H -2.519 2.132 -1.272", "H -1.580 2.519 0.197", "H -1.369 -1.283 -1.783", "H -2.594 -2.170 -0.838", "H -3.098 -0.888 -1.973", "H -0.746 0.305 2.166", "H 0.094 -0.601 0.881", "H -1.169 -1.401 1.852", "H 2.149 1.247 0.930", "H 0.932 2.145 0.568", "H 2.720 -0.808 1.267", "H 2.289 -0.273 2.660", "H 2.118 -1.309 -0.750", "H 3.225 -2.349 -0.407", "H 1.594 0.753 -1.099", "H 0.656 -0.068 -2.028"], "saddle 1": ["C -0.929 0.987 -1.372", "Si -0.364 -0.314 -0.161", "C -0.752 -2.105 -0.481", "C -0.183 0.193 1.621", "H -3.013 -0.194 0.352", "O 2.945 -2.080 0.512", "O -3.688 2.008 1.081", "O 2.676 1.853 -0.855", "O 1.385 -0.375 -0.644", "H -0.074 1.395 -1.935", "H -1.426 1.817 -0.850", "H -1.646 0.566 -2.094", "H -0.783 -2.299 -1.566", "H -1.716 -2.399 -0.047", "H 0.037 -2.739 -0.044", "H 0.483 -0.516 2.142", "H -1.146 0.222 2.147", "H 0.278 1.193 1.678", "H 2.737 -2.160 1.457", "H 2.828 -2.976 0.155", "H -3.028 2.605 0.697", "H -3.390 1.069 0.763", "H 2.566 2.401 -0.061", "H 2.322 2.393 -1.580", "H 1.891 0.506 -0.728", "H 1.991 -1.054 -0.187"], "intermediate 1": ["C 0.045 -0.939 -2.041", "Si 0.872 -0.061 -0.638", "C 1.016 1.772 -0.850", "C 2.451 -0.862 -0.086", "H -2.724 1.777 -2.258", "O -0.263 -0.244 0.691", "O -2.922 1.252 0.154", "O 0.183 0.891 2.906", "O -1.397 -2.473 1.038", "H 0.699 -0.918 -2.928", "H -0.153 -1.993 -1.790", "H -0.907 -0.451 -2.305", "H 0.053 2.211 -1.152", "H 1.760 1.998 -1.632", "H 1.349 2.254 0.084", "H 3.216 -0.775 -0.875", "H 2.841 -0.377 0.824", "H 2.297 -1.932 0.127", "H -0.075 0.224 1.599", "H -1.413 -2.742 1.971", "H -2.833 1.465 -0.841", "H -2.092 0.793 0.366", "H -0.069 1.830 2.884", "H 1.129 0.889 3.125", "H -2.330 -2.430 0.769", "H -0.732 -1.158 0.856"], "saddle 2": ["C -1.226 0.445 0.397", "Si 0.064 -0.808 -0.038", "C 1.815 -0.286 0.241", "C -0.219 -1.654 -1.661", "H 0.462 1.829 -2.620", "O 1.755 3.219 -1.380", "O -0.206 -2.044 1.206", "O -2.444 -2.710 1.988", "O 1.111 3.257 1.221", "H -1.164 1.289 -0.308", "H -1.076 0.831 1.418", "H -2.237 0.014 0.327", "H 2.501 -1.142 0.132", "H 2.098 0.475 -0.504", "H 1.946 0.147 1.245", "H 0.491 -2.485 -1.803", "H -0.075 -0.933 -2.483", "H -1.244 -2.051 -1.725", "H 1.076 2.500 -2.028", "H 1.634 4.088 -1.792", "H -1.192 -2.333 1.540", "H 0.406 -2.798 1.294", "H -2.834 -2.012 2.543", "H -3.060 -2.822 1.244", "H 0.296 2.742 1.304", "H 1.322 3.242 0.243"], "the products' complex": ["C -1.557 2.039 0.248", "Si 0.050 1.148 0.555", "C 1.158 2.105 1.714", "C 0.944 0.780 -1.043", "H -2.587 -0.328 -3.009", "O 1.654 -2.107 1.520", "O 0.785 -3.277 -0.810", "O -1.653 -2.067 -0.416", "O -0.382 -0.309 1.278", "H -2.213 1.450 -0.413", "H -1.373 3.012 -0.236", "H -2.096 2.224 1.192", "H 0.648 2.320 2.667", "H 1.457 3.065 1.262", "H 2.077 1.537 1.938", "H 1.232 1.713 -1.557", "H 0.306 0.196 -1.727", "H 1.862 0.200 -0.855", "H 2.518 -1.684 1.394", "H -1.986 -1.565 -1.175", "H 1.208 -2.912 -1.602", "H -0.113 -2.861 -0.782", "H 0.371 -0.930 1.456", "H -1.293 -1.385 0.203", "H -2.477 0.191 -2.462", "H 1.459 -2.556 0.659"]}, "run_times": ["search by a learned potential (OrbMol-v2) plus a model of solvation (26 atoms): 565 s on 32 vCPUs (AMD EPYC).", "convergence of saddles, with the descents to their ends, by B3LYP-D4 in C-PCM water, in PySCF, 5 runs (26 atoms): 485 to 1,392 s each on 8 vCPUs (AMD EPYC, Intel Xeon).", "relaxation of the lowest candidates by B3LYP-D4 in C-PCM water, in PySCF, 3 runs (26 atoms): 245 to 400 s each on 8 vCPUs (AMD EPYC, Intel Xeon).", "vibrations by B3LYP-D4 in C-PCM water, in PySCF, 5 runs (26 atoms): 408 to 538 s each on 16 vCPUs (AMD EPYC, Intel Xeon).", "def2-TZVPD single points in PySCF, in four functionals in SMD water, and in ωB97M-V also in C-PCM and a vacuum, 11 runs (2 to 26 atoms): 5 to 616 s each on 4 vCPUs (AMD EPYC, Intel Xeon).", "search by a learned potential (OrbMol-v2) plus a model of solvation, 3 runs (12 to 15 atoms): 20 to 287 s each on 16 vCPUs (AMD EPYC, Intel Xeon).", "relaxation of the lowest candidates by B3LYP-D4 in C-PCM water, in PySCF, 5 runs (2 to 15 atoms): 12 to 133 s each on 4 vCPUs (AMD EPYC).", "vibrations by B3LYP-D4 in C-PCM water, in PySCF, 5 runs (2 to 15 atoms): 4 to 264 s each on 4 vCPUs (AMD EPYC, Intel Xeon).", "search by a learned potential (OrbMol-v2) plus a model of solvation, 2 runs (2 to 3 atoms): 10 to 13 s each on 4 vCPUs (AMD EPYC)."]}